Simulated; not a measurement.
{"formula": "Na4CrTi3S8", "space_group": "R3m", "property": "band gap", "method": {"name": "HSE06, without phonons or spin–orbit coupling", "program": "dft", "known_error": "In our tests on 44 magnetic insulators of 3d metals, HSE06 missed the measured gap, mostly an edge of absorption, by 0.7 eV on average, and was usually too wide."}, "notes": ["Whether the gap is direct is left open, since the calculated cell is nearly 4 copies of a smaller one, whose bands it folds together.", "HSE06 can open a false gap in a magnetic chalcogenide, pnictide or intermetallic compound of V, Cr, Fe, Co or Ni that is really a metal, or make a real gap far too wide: in one of our tests three times the measured one.", "The remaining notes are on the crystal's structure and ground state.", "r²SCAN can choose the wrong magnetic order, or give one to a crystal that really has none."], "caution": "The crystal's structure or ground state is in some doubt; see the notes after the results.", "values": {"band_gap_eV": 1.23, "gap_type": null, "least_direct_gap_eV": null}, "structure": {"cell": {"a": 7.156, "c": 19.735}, "sites": [["Na", "3a", 0, 0, 0], ["Na", "9b", 0.1597, 0.8403, 0.3279], ["Cr", "3a", 0, 0, 0.4962], ["Ti", "9b", 0.154, 0.846, 0.8292], ["S", "3a", 0, 0, 0.2275], ["S", "3a", 0, 0, 0.7519], ["S", "9b", 0.1641, 0.8359, 0.5674], ["S", "9b", 0.1698, 0.8302, 0.095]], "relaxed_in": "r²SCAN", "starting_structure": "a calculated one from the Alexandria database"}, "ground_state": {"method": "r²SCAN", "program": "dft", "energy_above_hull_meV_per_atom": 12, "band_gap_eV": 0.18, "magnetic_order": "ferrimagnetic"}, "notes_on_the_results": {"notes": ["The remaining notes are on the crystal's structure and ground state.", "The crystal's relaxation began in space group R-3m with 16 atoms in the primitive cell, and didn't keep that symmetry.", "Against the structure on which the magnetic orders were first compared, the lowest one's relaxation shifts atoms by up to 0.16 Å.", "Calculated moments can open a gap as narrow as this crystal's in one that is really a metal, as r²SCAN's do in TaSe₂, though a real gap may also be wider."]}, "run_times": {"this_property": ["HSE06 single point with band energies (16 atoms, 3×3×3 k-mesh, bands at 8 k-points, spin-polarised): 2.6 min on 16 vCPUs (Intel Xeon)."]}}